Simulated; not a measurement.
{"formula": "InP", "space_group": "F-43m", "property": "point defect", "of": {"defect": "interstitial Al"}, "method": {"name": "r²SCAN+rVV10 supercell at one k-point, searched from several starting structures in PBEsol, corrected for its size, and set against HSE06's band edges, with the energies of the states that are stable or nearly so from a larger supercell of 128 atoms", "program": "VASP 6.6.1, with our DFT code for the band edges and the permittivity, and pydefect 0.10.1 for the correction", "known_error": "This sort of defect wasn't checked systematically, but donors' levels deeper than 0.1 eV were 0.4 eV from measured ones on average, and anion vacancies' 0.6 eV; formation energies were 0.5 eV off for Schottky and Frenkel pairs, nearly all in halides, and a like calculation of neutral oxygen vacancies was 0.8 eV off; those tests had no larger supercell."}, "notes": ["Charges from +3 to −1 were calculated, in a supercell of 54 atoms whose images lie 12.5 Å apart. There, at one mean-value k-point, away from Γ, VASP relaxed 13 defect structures with PBEsol, and then, with r²SCAN+rVV10, the best at each charge that the defect held. A relaxation stops, often at its first step in the second functional, once it is predicted to gain under 4 meV more in the first or 8 meV in the second, and that gain is counted. One that runs out of steps may have up to 50 meV left. The size correction (after Kumagai and Oba) uses a static permittivity of 12.5."], "caution": "Some of these results are doubtful; see the notes after them.", "structure": {"cell": {"a": 5.886}, "sites": [["In", "4a", 0, 0, 0], ["P", "4c", 0.25, 0.25, 0.25]], "relaxed_in": "r²SCAN+rVV10", "starting_structure": "a measured one from the Crystallography Open Database"}, "values": {"host_band_gap_eV": 1.42, "stable_charges": [3, 2, 1, 0], "transition_levels": [{"charges": "+3/+2", "above_valence_band_eV": 0.71, "below_conduction_band_eV": 0.71}, {"charges": "+2/+1", "above_valence_band_eV": 1.1, "below_conduction_band_eV": 0.31}, {"charges": "+1/0", "above_valence_band_eV": 1.41, "below_conduction_band_eV": 0.01, "kind": "shallow donor"}], "formation_energy_with_fermi_level_at_valence_band_top_eV": {"+3": 0.51, "+2": 1.22, "+1": 2.32, "0": 3.73}, "formation_energy_with_fermi_level_in_mid_gap_eV": 2.63, "growth_for_these_energies": {"favours_the_defect": "most", "chemical_potentials_from_elements_at_0_K_eV": {"Al": -0.76}, "in_equilibrium_with": ["elemental In", "solid InAlP₂ from Alexandria"]}, "unpaired_electrons": {"+3": 0, "+2": 1, "+1": 0}, "capture_of_a_carrier": {"charge_before": 2, "captures": "hole", "zero_phonon_line_eV": 0.71, "relaxation_energy_eV": 0.18, "mean_phonon_energy_meV": 27, "huang_rhys_factor": 6.8, "classical_barrier_to_nonradiative_capture_eV": 0.38, "emission_peak_if_radiative_eV": 0.53, "emission_width_at_300_K_eV": 0.24}}, "ground_state": {"method": "r²SCAN+rVV10", "program": "our DFT code", "energy_above_hull_meV_per_atom": 0, "magnetic_order": "none"}, "notes_on_the_results": {"notes": ["Aligned by the mean electrostatic potential, HSE06's valence-band top lies 0.23 eV below r²SCAN+rVV10's, and its conduction-band bottom 0.12 eV above r²SCAN+rVV10's, whose gap is 1.06 eV with the supercell's settings. Unless it is said below, a deep level stays put while those edges move, so its depth changes by that edge's shift.", "With r²SCAN+rVV10, VASP also relaxed the states that are stable or nearly so in a larger supercell, of 128 atoms whose images lie 16.6 Å apart, and corrected them likewise. That changed their energies by −0.13 eV at +3, +0.03 eV at +2 and +0.11 eV at +1. The results include those changes, while the structures, the relaxation that follows a capture and any other state's energy are the first cell's. Counting from the valence-band top, the first cell alone gave (+3/+2) at 0.55 eV; (+2/+1) at 1.02 eV; (+1/0) shallow, under 0.01 eV from the conduction-band bottom by a hydrogen-like model. A still larger cell might move (+3/+2) by up to as much again, either way.", "The level (+1/0) is shallow: no deeper state of its electron was found by a search that began in PBEsol, and a hydrogen-like model with a calculated band mass of 0.097 free-electron masses binds it by under 0.01 eV.", "At a charge of +3, it has 4 P at 2.44 Å. At a charge of +2, with one unpaired electron and 54% of the atoms' spin on one Al and two In, it has 4 P at 2.44 to 2.47 Å. At a charge of +1, it has 4 P at 2.43 to 2.49 Å.", "From its element at 0 K, whatever else that would form, it costs 0.76 eV less.", "At a charge of +2 the defect can capture a hole from the valence-band top, which frees 0.71 eV. The atoms then move, by 1.5 amu^½ Å in mass-weighted distance, and give 0.18 eV to phonons, so the emission peaks at 0.53 eV. Of that relaxation, 0.09 eV is the correction for the cell's size, mostly for the ions' polarisation beyond it. The motion and its forces are only those within the cell. By the forces that set off that motion, the phonons' mean energy is 27 meV, and so the Huang–Rhys factor is 6.8. That makes the band 0.16 eV wide at half its height in the cold, and 0.24 eV at 300 K. The two states' parabolas cross 0.38 eV up, which is the classical barrier to capture without light. Any error in HSE06's gap passes into these energies. Stiff modes rule the phonons' mean energy, so the Huang–Rhys factor is a lower bound. In our tests in GaN, this method's emission peaks were 0.15 to 0.9 eV too low.", "At a charge of −1 at least one starting structure didn't settle, or rearranged the whole cell, and is left out.", "With the Fermi level at the valence-band top, the formation energy is 6.85 eV at a charge of −1. By these runs that charge is never stable, and in a larger cell the defect may not keep it.", "The size correction reaches 1.5 eV in the first supercell, so the energy at a charge of +3 is less sure. Each charge's spin was chosen at a k-point that splits degenerate levels, and in PBEsol unless another came close there, so a higher one may be the true one. Only its likeliest places were calculated, so a lower one may have been missed. Only the nearest neighbours are listed, so longer bonds may be left out.", "The functionals r²SCAN+rVV10, HSE06 and DD-RSH-CAM agree that this defect can turn positive (a donor level), and that it is stable at a charge of +3, +2, +1 and 0. A level counts here however deep it is, and needn't dope the crystal. Of the levels that can be compared, (+3/+2) differs most: r²SCAN+rVV10, HSE06 and DD-RSH-CAM put it 50%, 56% and 57% of the way up their gaps, and differ by 7% of the gap. These results aren't independent: each hybrid starts from r²SCAN+rVV10's structures and spins and tries no other charge, and r²SCAN+rVV10 takes HSE06's band edges.", "Across a series of dopants between the atoms in this crystal, r²SCAN+rVV10, HSE06 and DD-RSH-CAM agree on the trend of the levels that all three give as values. Among 13 dopants, 31 pairs of those levels have the same charges and lie at least 5% of the gap apart in some functional, and all three put 31 of these pairs in the same order. That leaves out any level that one of them doesn't settle, on which they may agree less. On whether a dopant can turn positive, negative, both or neither anywhere in the gap, they agree for 12 of the 13 whose stable charges all three give.", "The remaining notes are on the crystal's structure and ground state.", "At its size, the gap in r²SCAN+rVV10 is typically 20 to 40% too narrow, by our tests, and can be under half the real one."]}, "run_times": {"this_property": ["Our DFT code, r²SCAN single point, 2 runs (2 atoms): 2 s (6×6×6 k-mesh) and 3 s (9×9×9 k-mesh) on 4 vCPUs (Intel Xeon).", "Our DFT code, r²SCAN single point with band energies, 3 runs (2 atoms): from 4 s (7×7×7 k-mesh, bands at 4 k-points) to 7 s (6×6×6 k-mesh, bands at 45 k-points) on 4 vCPUs, summing to 17 s.", "Our DFT code, HSE06 single point with band energies (2 atoms, 7×7×7 k-mesh, bands at 2 k-points): 11 s on 16 vCPUs (AMD EPYC).", "Our DFT code, r²SCAN DFPT Γ-point phonons, permittivity and Born charges with their ground state (2 atoms, 432 k-points, 2,000-point k-mesh for the density and further k-points of its own for the field's response): 14 s on 4 vCPUs (AMD EPYC).", "pydefect, finite-size charge corrections, 21 runs: 1 to 4 s each on 4 vCPUs (AMD EPYC), summing to 39 s.", "Its runs, timed or not, include those on the perfect crystal, and any on an element, but not those behind its hull of competing phases."]}}